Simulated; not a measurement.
{"formula": "La", "space_group": "P6_3/mmc", "property": "surface energy and work function", "of": {"face": "(1 0 -1 0)", "termination": "half a plane of La, with La at 1.09 Å beneath it as cut"}, "method": {"name": "r²SCAN on a slab", "program": "dft", "known_error": "In our r²SCAN tests, work functions were 0.2 eV too low on average and up to 0.7 (37 faces of 16 crystals), and five elements' mean surface energies within 21% of measurement; compounds' are untested."}, "notes": ["The surface stress is rough: in our test on one face of a metal, it went from 0.8 to 1.9 N/m with the mesh and the thickness.", "The cut leaves half of one plane on each side, and a face that ends in a whole plane can have very different values. The measurements needn't be of this ending.", "The cut breaks 30.8 La–La (3.72 to 3.78 Å) bonds per nm², for the two new faces together.", "The slab is bare and stoichiometric. A learned potential (PET-OMat) chose its cut and starting positions, from which r²SCAN relaxed it. A reconstruction may have been missed, and no other thickness was tried."], "values": {"surface_energy_J_per_m2": 0.84, "work_function_eV": 2.88, "tensile_surface_stress_averaged_over_directions_N_per_m": 0.6, "outer_atoms_move_out_from_slab_middle_A": {"La": -0.45}}, "measured": ["The measured work function is 3.5 ± 0.2 eV, at room temperature, by photoelectric yield, on a polycrystalline film (Eastman, Physical Review B, 1970).", "A measured value depends on the face, and on how clean and flat the surface was.", "Measured on La (P63/mmc): work function 3.5 eV (photoelectric measurement).", "Measured on La (α, hexagonal, P63/mmc): work function 3.5 eV."], "structure": {"cell": {"a": 3.782, "c": 12.036}, "sites": [["La", "2a", 0, 0, 0], ["La", "2c", "1/3", "2/3", 0.25]], "relaxed_in": "r²SCAN", "starting_structure": "a measured one from the Crystallography Open Database", "slab": {"atoms": 20, "thickness_A": 16.4, "surface_cell": {"a": 3.78, "b": 12.04, "gamma": 90.0}}}, "ground_state": {"method": "r²SCAN", "program": "dft", "energy_above_hull_meV_per_atom": 0, "magnetic_order": "none"}, "notes_on_the_results": {"notes": ["Another cut of this face gives 0.78 J/m²."]}, "run_times": {"this_property": ["The learned potential PET-OMat, first guess at the structure, which DFT may not use (4 atoms): 13 s on 4 vCPUs (AMD EPYC).", "The learned potential PET-OMat, screening and relaxations of candidate slabs, 3 runs (at most 112 atoms): from 12 s (1 face) to 1.8 min (14 faces) on 16 vCPUs, summing to 2.5 min.", "r²SCAN relaxation in a fixed cell, 3 runs (20 atoms, 30 k-points, cell with vacuum): from 41 s to 96 s (both of those: 5 steps) on 16 vCPUs (AMD EPYC), summing to 3.1 min.", "r²SCAN relaxation in a fixed cell (4 atoms, 100 k-points, cell with vacuum, 4 steps): 15 s on 4 vCPUs (AMD EPYC).", "r²SCAN single point, 3 runs (20 atoms, cell with vacuum): from 47 s to 1.8 min (both of those: 75 k-points) on 16 vCPUs (AMD EPYC), summing to 3.5 min.", "r²SCAN single point, 4 runs (4 atoms): from 15 s (1,350 k-points) to 76 s (1,380 k-points) on 4 vCPUs, summing to 2.5 min.", "Together these used 2.6 vCPU-hours.", "These runs were for 4 cuts of its faces together."]}}